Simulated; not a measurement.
{"formula": "Sr3Hf2VO9", "space_group": "C2/m", "property": "orbital make-up of the electronic states", "method": {"name": "r²SCAN+U (U = 1 eV on V), with Löwdin's projections of the states", "program": "our DFT code", "known_error": "In our tests on eleven compounds of Cr to Ni, VASP's U, which acts on other orbitals than our DFT code's, gave the d states 1 to 9 points more of the valence edge, in one made the lowest empty state another band's, and moved the d states' centre up by up to 0.4 eV and the anion's p down by up to 0.6 in the five where those were compared, while another choice of orbitals often changes a share by 10 to 60% of itself."}, "notes": ["Our DFT code projects the states on free atoms' orbitals, made orthogonal by Löwdin's method, and our own script averages over energy, so counts and shares are approximate.", "A shell's centre is the mean energy of the middle 80% of its filled states, over all its element's atoms, and its marks are the means around their 10% and 90% points. Its count includes its share of the bonds, so a formally empty shell has one too.", "What a shell has below the lowest energy that is counted, as in the 2s bands of N, O and F, is left out, so its count can be short.", "Energies are from the valence-band top, and states are counted down to −12 eV. A shell may have gaps between its marks, so its centre is a mean and needn't be a level. Weight in a distant band can pull a mark far out, and the centre too.", "The U lowers the filled states of the shell that it acts on and raises the empty ones, so these figures depend on its size.", "The shares of the highest filled and the lowest empty state are means over any states that are degenerate with them. Those within 0.3 eV can differ, since a flatter band nearby can outweigh that state.", "The rest of the states lies in shells that aren't named, such as most elements' outer s, or in no orbital, as between the atoms. Most metals' empty p shells aren't projected on, so their neighbours' counts and shares take in part of that weight.", "The empty d shell of Sr is projected on for the shares, and not for the counts.", "The d shell of Sr is wide enough to take in part of the neighbours' states, so its weight in the filled states can be too high.", "These states are calculated without spin–orbit coupling, which would split Hf 5d.", "The remaining notes are on the crystal's structure and ground state.", "r²SCAN+U can choose the wrong magnetic order, or give one to a crystal that really has none.", "A U can give moments to a compound with one d electron that really has none, as it does the metal SrVO₃, and VO₂, whose ions really pair.", "With a U, an order of the d orbitals can distort a crystal far more than it really does."], "caution": "The crystal's structure or ground state is in some doubt; see the notes after the results.", "structure": {"cell": {"a": 9.811, "b": 5.729, "c": 6.98, "beta": 91.06}, "sites": [["Sr", "2a", 0, 0, 0], ["Sr", "4i", 0.3338, 0, 0.3355], ["Hf", "4i", 0.3313, 0, 0.8251], ["V", "2c", 0, 0, 0.5], ["O", "2b", 0, 0.5, 0], ["O", "4e", 0.25, 0.25, 0], ["O", "4i", 0.143, 0, 0.6767], ["O", "8j", 0.0948, 0.2451, 0.3509]], "relaxed_in": "r²SCAN+U (U = 1 eV on V)", "starting_structure": "a calculated one from the Alexandria database"}, "values": {"filled_shells": {"Hf 5d": {"electrons_per_atom": 1.8, "centre_eV": -4.35, "lower_mark_eV": -5.4, "upper_mark_eV": -2.8}, "V 3d": {"electrons_per_atom": 2.9, "centre_eV": -3.59, "lower_mark_eV": -5.5, "upper_mark_eV": -0.1}, "O 2p": {"electrons_per_atom": 5.1, "centre_eV": -3.29, "lower_mark_eV": -5.2, "upper_mark_eV": -1.7}}, "shares_within_0.3_eV_of_the_valence_band_top_percent": {"V 3d": 65, "O 2p": 28, "Hf 5d": 3, "Sr 4d": 2, "the rest": 2}, "shares_within_0.3_eV_of_the_conduction_band_bottom_percent": {"V 3d": 75, "O 2p": 13, "Hf 5d": 8, "Sr 4d": 2, "the rest": 2}, "shares_of_the_highest_filled_state_percent": {"V 3d": 63, "O 2p": 33, "Sr 4d": 2, "Hf 5d": 1, "the rest": 2}, "shares_of_the_lowest_empty_state_percent": {"V 3d": 75, "Hf 5d": 13, "O 2p": 8, "Sr 4d": 3, "the rest": 1}}, "ground_state": {"method": "r²SCAN+U", "program": "our DFT code", "energy_above_hull_meV_per_atom": 34, "magnetic_order": "antiferromagnetic"}, "notes_on_the_results": {"notes": ["The remaining notes are on the crystal's structure and ground state.", "The crystal's relaxation began in space group P-3m1 with 15 atoms in the primitive cell, and didn't keep that symmetry.", "The electrons with a U may settle in several states, and this is the lowest that a search found in this cell."]}, "run_times": {"this_property": ["Our DFT code, r²SCAN+U single point with density of states, 2 runs (30 atoms, 45 k-points, 539-point k-mesh for the density of states, spin-polarised): 6.0 to 6.3 min each on 16 vCPUs (AMD EPYC).", "Of these, the runs added for the analysis of the shells (methods run: r²SCAN+U) used 96 vCPU-minutes.", "Of these, the runs added for the analysis of the band edges (methods run: r²SCAN+U) used 1.7 vCPU-hours.", "A calculation may also rest on runs that weren't added for it."]}}